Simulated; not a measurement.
{"formula": "GeO2", "space_group": "P4_2/mnm", "property": "relaxed structure and ground state", "method": {"name": "vdW-DF2", "program": "VASP 6.6.1", "in_general": "The crystal is relaxed with density functional theory in VASP, a plane-wave PAW code, using vdW-DF2, a nonlocal van der Waals functional, with spin. DFT starts from a learned potential's guess (PET-MAD or PET-OMat) where that lies near the starting structure, and from the starting structure too where the guess goes far. A few collinear magnetic orders are tried wherever a moment survives, and the relaxation keeps the starting symmetry unless such an order lowers it. All this is at 0 K, for perfectly ordered crystals, without zero-point energy, spin–orbit coupling or a Hubbard U. VASP gives the energies, forces and stresses, and our own optimiser moves the atoms and the cell, with the stress corrected for the finite cutoff."}, "values": {"volume_Å3_per_atom": 10.32, "density_g_per_cm3": 5.61, "formation_energy_eV_per_atom": -1.611, "band_gap_eV": 0.42, "least_direct_gap_eV": 0.42, "magnetic_order": "none"}, "structure": {"cell": {"a": 4.568, "c": 2.966}, "sites": [["Ge", "2a", 0, 0, 0], ["O", "4f", 0.3075, 0.3075, 0]], "relaxed_in": "vdW-DF2", "starting_structure": "a measured one from the Crystallography Open Database", "before_relaxation": {"space_group": "P4_2/mnm", "cell": {"a": 4.397, "c": 2.863}, "sites": [["Ge", "2a", 0, 0, 0], ["O", "4f", 0.3063, 0.3063, 0]]}}, "measured": ["Measured at an unlisted temperature: a = 4.397 Å and c = 2.863 Å (Haines et al., Physics and Chemistry of Minerals, 2000; COD 9006849). The relaxed volume is 11.8% larger. In the measured cell, the relaxed fractional coordinates put every atom within 0.01 Å of its measured place."], "notes_on_the_results": {"notes": ["Relaxed GeO₂: space group P4_2/mnm, 6 atoms in the primitive cell, 10.32 Å³ per atom, 5.61 g/cm³", "Neighbours: Ge has 6 O (4 at 1.94 and 2 at 1.99 Å) [GeO₆ octahedron, angles 80 to 100°]. O has 3 Ge (2 at 1.94 and 1 at 1.99 Å). The shortest Ge–Ge distance is 2.97 Å.", "Formation energy: −1.611 eV per atom, from Ge (space group Fd-3m) and O₂ molecules.", "Magnetism: no moments survive from a start with parallel spins.", "Band gap (vdW-DF2): 0.42 eV, direct, at Γ."]}, "run_times": {"this_calculation": ["VASP, vdW-DF2 single point, 2 runs (6 atoms): 28 s (72 k-points, spin-polarised, light settings) and 28 s (300 k-points) on 16 vCPUs (AMD EPYC).", "The learned potential PET-OMat, finite-difference Hessian to precondition DFT's relaxation (6 atoms): 12 s on 4 vCPUs (AMD EPYC).", "VASP, vdW-DF2 relaxation (6 atoms, 144 k-points, 3 steps): 42 s on 16 vCPUs (AMD EPYC).", "VASP, vdW-DF2 single point with band energies (6 atoms, 300 k-points, bands at 197 k-points): 42 s on 16 vCPUs (Intel Xeon).", "Together these used 38 vCPU-minutes."]}}